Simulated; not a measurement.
{"material": "amorphous Si₉₅Sr₅ oxide", "family": "silicate glasses and oxynitrides", "design": {"base": "Si", "second": "Sr", "second_percent": 5, "third": null, "third_percent": 0, "fourth": null, "fourth_percent": 0, "nitrogen": 0}, "nominal_atomic_percent": {"O": 66.1, "Si": 32.2, "Sr": 1.69}, "method": "One cell of this glass, which learned potentials quenched from the melt and DFT then relaxed. One cell's values scatter about the glass's. Springs kept the hot anions from pairing. So fast a quench leaves more disorder than a real glass has, and the composition may really crystallise or unmix. VASP then calculated the cells in r²SCAN+rVV10 at one k-point, without spin. A cell counts as relaxed if no force is over 0.15 eV/Å. A learned potential proposes how the ions follow a strain or a field, and directions in which it slides are pinned. That can leave one cell's modulus a fifth too high. The moduli are Voigt's averages, an upper bound. Neighbours are counted within 1.32 times the cation's usual distance to its three nearest anions, and their means are over the cations. The mean bond length averages each kind of bond's median. The formation energy is from the elements' crystals and molecules, whose runs had their own cutoff and k-meshes, with no correction. The electrons' responses are plain r²SCAN's. The spectrum is of independent electrons on a finer mesh, with the empty bands raised by HSE06's shift. Tauc's line is fitted where α is 30,000 to 200,000 per cm, and no gap is given where it ends well below the cells' lowest transitions. The index is at 633 nm, from ε∞ in a finite field, with that spectrum's dispersion.", "check_against_measurements": {"summary": "Against measurements on dense films and bulk glasses of oxides and oxynitrides, this method's mean error, and its root-mean-square error in a change, were: density 1% low and 5% (45 cases); Young's modulus 18% low and 21% (29 cases); index 1% high and 3% (34 cases); dielectric constant κ 3% low and 37% (76 cases); Tauc gap 13% low and 23% (31 cases, and 1 with no value). Over amorphous materials of all sorts, they were 1% high and 2% for 50 bond lengths, and 1% high and 13% for 53 coordination numbers. No formation energy or thermal conductivity was compared.", "properties": {"density": {"bar": "met", "least_change_taken_as_resolved": "12%"}, "Young's modulus": {"bar": "missed, with an error in a change of 21% (23% among films), against a bar of 11% and 64% for predicting no change", "least_change_taken_as_resolved": "26%"}, "refractive index": {"bar": "missed, with an error in a change of 4.1% among films, against a bar of 3.5% and 19% for predicting no change", "least_change_taken_as_resolved": "7%"}, "dielectric constant κ": {"bar": "missed, with an error in a change of 37% (45% among films), against a bar of 15% and 90% for predicting no change", "least_change_taken_as_resolved": "57%"}, "Tauc gap": {"bar": "missed, with an error in a change of 23%, against a bar of 9% and 39% for predicting no change", "least_change_taken_as_resolved": "26%"}, "mean bond length": {"bar": "missed, with an error in a change of 2.7% among films, against a bar of 2% and 22% for predicting no change", "least_change_taken_as_resolved": "4%"}, "mean coordination number": {"bar": "missed, with an error in a change of 13% (15% among films), against a bar of 10% and 69% for predicting no change", "least_change_taken_as_resolved": "17%"}}}, "atoms_in_the_cell": {"O": 66, "Si": 32, "Sr": 2}, "density_g_per_cm3": 2.503, "youngs_modulus_gpa": 70.655, "mean_coordination": 4.029, "mean_bond_length_angstrom": 1.673, "formation_energy_ev_per_atom": -2.973, "bulk_modulus_gpa": 37.019, "shear_modulus_gpa": 29.891, "failures": [], "structure_from_the_learned_potential": {"cubic_cell_side_angstrom": 11.189, "positions_angstrom": {"O": [[9.227, 7.262, 5.039], [10.419, 3.92, 3.2], [6.275, 6.549, 8.576], [7.907, 9.339, 0.531], [0.328, 9.479, 7.908], [6.829, 7.053, 6.133], [4.021, 2.213, 4.432], [8.159, 3.871, 4.705], [11.163, 0.584, 10.406], [0.774, 2.431, 8.064], [1.64, 7.01, 4.161], [10.751, 4.929, 7.708], [8.245, 4.867, 9.188], [1.903, 11.004, 0.879], [4.381, 2.22, 9.868], [3.785, 9.163, 1.574], [6.376, 10.427, 2.323], [4.365, 5.949, 6.954], [8.861, 0.261, 9.064], [9.284, 7.187, 7.505], [4.296, 6.62, 0.722], [0.365, 9.154, 5.152], [9.672, 9.011, 9.881], [3.309, 5.041, 4.843], [6.257, 2.279, 5.811], [3.189, 0.174, 3.08], [8.574, 0.359, 3.028], [6.315, 1.832, 2.969], [4.067, 0.626, 6.447], [7.896, 7.052, 10.526], [0.747, 7.21, 6.765], [7.264, 9.299, 9.158], [8.022, 3.558, 2.117], [11.159, 3.16, 5.778], [6.089, 7.898, 1.842], [6.888, 2.658, 9.096], [6.951, 0.09, 7.396], [6.044, 5.082, 10.666], [1.489, 2.289, 3.631], [0.88, 9.291, 10.533], [6.699, 11.059, 4.802], [1.549, 9.313, 2.831], [6.389, 2.354, 0.437], [5.238, 9.531, 6.473], [8.892, 1.025, 0.439], [10.671, 7.762, 2.968], [2.489, 5.141, 2.445], [0.077, 7.11, 9.189], [4.041, 7.114, 3.283], [8.001, 9.277, 6.234], [6.61, 4.628, 6.769], [3.386, 2.565, 1.938], [2.595, 9.376, 6.405], [5.492, 4.345, 1.872], [10.71, 1.526, 2.257], [3.561, 10.413, 8.589], [3.44, 4.361, 0.144], [9.543, 2.646, 9.603], [8.51, 2.959, 7.163], [10.481, 10.371, 1.346], [4.076, 3.292, 6.758], [1.027, 3.425, 1.284], [6.322, 0.355, 10.008], [8.221, 8.569, 3.02], [1.963, 4.671, 7.084], [8.725, 5.892, 2.946]], "Si": [[6.503, 3.037, 1.857], [0.305, 2.852, 2.652], [6.672, 10.229, 6.188], [9.602, 0.495, 1.797], [3.408, 4.732, 6.427], [9.624, 1.151, 10.195], [3.005, 1.779, 3.295], [7.154, 9.071, 1.921], [8.178, 8.617, 10.307], [4.634, 2.042, 5.905], [4.843, 5.102, 0.544], [2.663, 10.2, 2.098], [7.296, 10.907, 8.927], [6.951, 0.385, 3.299], [2.582, 3.885, 1.422], [4.5, 7.732, 1.863], [7.371, 3.427, 6.05], [8.305, 3.314, 8.779], [9.188, 7.352, 3.442], [5.872, 1.928, 10.153], [5.966, 6.066, 7.08], [11.148, 8.705, 9.344], [7.116, 5.869, 9.758], [3.863, 10.262, 7.067], [0.598, 3.74, 7.116], [8.848, 4.308, 3.284], [0.473, 10.563, 0.246], [2.871, 6.068, 3.703], [8.318, 7.684, 6.285], [0.756, 8.308, 3.791], [1.093, 8.793, 6.588], [10.8, 6.518, 7.736]], "Sr": [[10.381, 1.207, 6.634], [2.468, 1.2, 9.314]]}}, "structure_relaxed_by_dft": {"cubic_cell_side_angstrom": 11.222, "positions_angstrom": {"O": [[9.257, 7.321, 5.06], [10.459, 3.916, 3.204], [6.313, 6.546, 8.589], [7.911, 9.365, 0.536], [0.305, 9.499, 7.932], [6.855, 7.08, 6.143], [4.066, 2.241, 4.388], [8.217, 3.869, 4.722], [11.184, 0.574, 10.433], [0.806, 2.498, 8.171], [1.611, 7.012, 4.135], [10.788, 4.955, 7.712], [8.273, 4.868, 9.23], [1.898, 11.028, 0.877], [4.429, 2.27, 9.902], [3.762, 9.166, 1.56], [6.37, 10.44, 2.345], [4.405, 5.959, 6.947], [8.871, 0.255, 9.119], [9.303, 7.21, 7.528], [4.29, 6.608, 0.716], [0.382, 9.175, 5.168], [9.689, 9.02, 9.919], [3.287, 5.064, 4.859], [6.29, 2.299, 5.805], [3.209, 0.166, 3.071], [8.584, 0.318, 3.016], [6.355, 1.828, 2.968], [4.098, 0.635, 6.373], [7.906, 7.072, 10.554], [0.743, 7.24, 6.781], [7.276, 9.326, 9.189], [8.044, 3.586, 2.132], [0.046, 3.15, 5.835], [6.072, 7.92, 1.823], [6.938, 2.641, 9.129], [6.957, 0.1, 7.436], [6.062, 5.093, 10.699], [1.521, 2.294, 3.622], [0.871, 9.31, 10.559], [6.724, 11.093, 4.823], [1.543, 9.349, 2.845], [6.447, 2.357, 0.439], [5.238, 9.583, 6.516], [8.937, 1.056, 0.462], [10.676, 7.83, 2.974], [2.484, 5.108, 2.453], [0.073, 7.128, 9.208], [4.02, 7.109, 3.263], [8.004, 9.314, 6.279], [6.662, 4.649, 6.773], [3.39, 2.541, 1.897], [2.592, 9.428, 6.45], [5.497, 4.332, 1.863], [10.74, 1.5, 2.322], [3.555, 10.583, 8.592], [3.433, 4.356, 0.129], [9.585, 2.641, 9.618], [8.543, 2.966, 7.189], [10.51, 10.396, 1.34], [4.088, 3.304, 6.73], [1.019, 3.392, 1.272], [6.343, 0.354, 10.06], [8.201, 8.568, 3.027], [1.996, 4.712, 7.144], [8.771, 5.91, 2.979]], "Si": [[6.534, 3.04, 1.862], [0.313, 2.841, 2.663], [6.677, 10.275, 6.221], [9.635, 0.484, 1.812], [3.423, 4.755, 6.441], [9.645, 1.153, 10.237], [3.034, 1.774, 3.276], [7.146, 9.084, 1.923], [8.187, 8.641, 10.342], [4.663, 2.062, 5.871], [4.845, 5.091, 0.531], [2.661, 10.221, 2.099], [7.305, 10.937, 8.965], [6.965, 0.369, 3.308], [2.575, 3.872, 1.407], [4.485, 7.735, 1.845], [7.414, 3.436, 6.062], [8.34, 3.318, 8.803], [9.206, 7.387, 3.46], [5.911, 1.935, 10.193], [6.001, 6.081, 7.086], [11.164, 8.723, 9.371], [7.137, 5.876, 9.789], [3.861, 10.347, 7.078], [0.639, 3.775, 7.175], [8.891, 4.321, 3.298], [0.469, 10.585, 0.239], [2.848, 6.067, 3.698], [8.34, 7.724, 6.308], [0.746, 8.336, 3.797], [1.094, 8.825, 6.612], [10.825, 6.545, 7.75]], "Sr": [[10.471, 1.232, 6.782], [2.473, 1.285, 9.455]]}}, "run_times": ["melt and quench on the learned potential PET-MAD-S 1.6 (with VASP's single points, to correct its pressure), 6 runs (100 to 101 atoms): 6,493 to 7,587 s each on 4 vCPUs (AMD EPYC).", "r²SCAN+rVV10 relaxation in VASP, 6 runs (100 to 101 atoms): 298 to 774 s each on 16 vCPUs (AMD EPYC, Intel Xeon).", "r²SCAN response to a field in VASP, 4 runs (100 to 101 atoms): 816 to 1,301 s each on 16 vCPUs (AMD EPYC, Intel Xeon).", "r²SCAN response to a field in VASP (again, by damped steps, as the Born charges had missed their sum rule), 4 runs (100 to 101 atoms): 1,382 to 2,436 s each on 16 vCPUs (AMD EPYC, Intel Xeon).", "r²SCAN+rVV10 force constants in VASP, 4 runs (100 to 101 atoms): 527 to 655 s each on 16 vCPUs (AMD EPYC, Intel Xeon).", "r²SCAN+rVV10 elastic constants in VASP, 6 runs (100 to 101 atoms): 516 to 1,176 s each on 16 vCPUs (AMD EPYC, Intel Xeon).", "HSE06 levels in VASP, 4 runs (100 to 101 atoms): 149 to 200 s each on 16 vCPUs (AMD EPYC).", "r²SCAN optical spectrum in VASP, 4 runs (100 to 101 atoms): 349 to 766 s each on 16 vCPUs (AMD EPYC, Intel Xeon)."]}